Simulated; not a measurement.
{"formula": "AgAu7In2Bi2", "space_group": "C2/m", "property": "Mössbauer parameters", "of": {"nucleus": "197Au"}, "method": {"name": "r²SCAN", "program": "dft", "known_error": "Those of linear gold(I) were 11 to 38% too small, and those of square-planar gold(III) up to 1.9 mm/s off, most of all where the measured one is near zero."}, "notes": ["Spin–orbit coupling is left out, which can move the gradients at and beside Au, In and Bi. In our tests it moved some heavy elements' by next to nothing, and Bi's in Bi₂Se₃ by over half.", "Where the asymmetry is near 1, the signs and Vzz's axis say little.", "The line was fitted to shifts from −1.47 to +2.45 mm/s, so one outside that range may be further off."], "caution": "Some of these results are doubtful; see the notes after them.", "values": {"sites": {"Au1": {"isomer_shift_mm_per_s": null, "quadrupole_splitting_mm_per_s": -0.28, "Vzz_1e21_V_per_m2": -2.63, "asymmetry": 0.36, "Vzz_axis": "along c"}, "Au2": {"isomer_shift_mm_per_s": null, "quadrupole_splitting_mm_per_s": -1.4, "Vzz_1e21_V_per_m2": -11.9, "asymmetry": 0.82, "Vzz_axis": "along its bonds to Bi and In"}, "Au3": {"isomer_shift_mm_per_s": null, "quadrupole_splitting_mm_per_s": -0.39, "Vzz_1e21_V_per_m2": -3.26, "asymmetry": 0.92, "Vzz_axis": "at 42° to its shortest bond (to In)"}}}, "structure": {"cell": {"a": 5.866, "b": 5.863, "c": 15.5, "beta": 93.83}, "sites": [["Ag", "2a", 0, 0, 0], ["Au", "2b", 0, 0.5, 0], ["Au", "4i", 0.3475, 0, 0.5712], ["Au", "8j", 0.2249, 0.2505, 0.8657], ["In", "4i", 0.4513, 0, 0.7441], ["Bi", "4i", 0.1377, 0, 0.3991]], "relaxed_in": "r²SCAN", "starting_structure": "a calculated one from the Alexandria database"}, "ground_state": {"method": "r²SCAN", "program": "dft", "energy_above_hull_meV_per_atom": 84, "magnetic_order": "none"}, "notes_on_the_results": {"notes": ["The parameters are for atoms at rest. Velocities are for the γ ray of 77.3 keV. The splitting has the sign of eQVzz, for the ground level's tabulated quadrupole moment Q of +547 mb (Stone, IAEA, INDC(NDS)-0833, 2021). A site's number counts its element's sites in the structure's order.", "At Au1 the isomer shift comes out as +0.37 mm/s.", "At Au1, a coarser mesh of k-points changes the quadrupole splitting by 0.02 mm/s.", "At Au2 the isomer shift comes out as +3.31 mm/s.", "At Au3 the isomer shift comes out as +1.18 mm/s.", "At Au3, a coarser mesh of k-points changes the quadrupole splitting by 0.04 mm/s.", "By Löwdin's projections in the DFT code, Au1's d orbitals hold 9.78 electrons, and dxy + dx²−y² − (dxz + dyz)/2 − dz² is +0.01, with z along the axis of Vzz; Au2's d orbitals hold 9.64 electrons, and dxy + dx²−y² − (dxz + dyz)/2 − dz² is +0.05, with z along the axis of Vzz; Au3's d orbitals hold 9.73 electrons, and dxy + dx²−y² − (dxz + dyz)/2 − dz² is +0.03, with z along the axis of Vzz. These counts move charge from anions to cations, so they compare only between sites with like neighbours, and to about 0.03 electron. A positive imbalance makes Vzz more positive, but uneven p orbitals, which aren't counted, often outweigh it.", "The isomer shift is against a source in Pt, from the density at the nucleus by a straight line that is fitted to the measured shifts of 12 sites. It misses those by nearly a fifth of their range, so the shift isn't given as a value."]}, "run_times": {"this_property": ["r²SCAN single point with electric field gradients (12 atoms, 726 k-points): 37 s on 16 vCPUs (Intel Xeon).", "r²SCAN single point with electric field gradients on a coarser k-mesh as a check (12 atoms, 392 k-points): 81 s on 4 vCPUs (Intel Xeon).", "r²SCAN single point (12 atoms, 392 k-points): 16 s on 16 vCPUs (AMD EPYC).", "Together these used 20 vCPU-minutes."]}}